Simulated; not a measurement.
{"formula": "TiV5Cr6", "space_group": "Immm", "property": "magnetic moments under pressure", "method": {"name": "r²SCAN, from cells of slightly less and more volume with the shape and atoms relaxed, at 0 K", "program": "dft", "known_error": "In our tests of r²SCAN on three strongly magnetic metals, the net moment's fall with pressure was within 12% of the measured one in two of them, but three times too small in YFe₂, and in 29 crystals whose d ln m/d ln V was 1 or more, another meta-GGA found no magnetic order in half, and typically differed by a factor of two in the rest."}, "notes": ["r²SCAN can give V, Cr or Mn moments that are too large, or that the real metal lacks, and may then make it far too soft. In one test, on ten metals in which a third or more of the atoms were of those elements and had at least 1 μB, three bulk moduli were 24 to 43% below the measured ones, and the rest within 18%.", "The remaining notes are on the crystal's structure and ground state.", "r²SCAN puts the magnetic metals Cr, Fe and Co too low in energy beside many of their compounds, so one that has been made can seem unstable, most of all where that element is among its competing phases.", "r²SCAN can give a metal moments that are too large, or that the real one lacks, and can choose the wrong order."], "values": {"log_moment_slope_with_log_volume": 3.1, "hydrostatic_bulk_modulus_GPa": 124}, "structure": {"cell": {"a": 4.201, "b": 5.967, "c": 12.654}, "sites": [["Ti", "2a", 0, 0, 0], ["V", "2d", 0.5, 0, 0.5], ["V", "4i", 0, 0, 0.3331], ["V", "4j", 0.5, 0, 0.1647], ["Cr", "4h", 0, 0.2409, 0.5], ["Cr", "8l", 0, 0.2537, 0.1696]], "relaxed_in": "r²SCAN", "starting_structure": "a calculated one from the Alexandria database"}, "ground_state": {"method": "r²SCAN", "program": "dft", "energy_above_hull_meV_per_atom": 44, "magnetic_order": "ferrimagnetic"}, "notes_on_the_results": {"notes": ["With 2% less and more volume (steps of 0.02 in ln V), and the shape and atoms relaxed, in the same magnetic order, the pressure changes by +2.63 and −2.35 GPa, which is a bulk modulus of 124 GPa. Each 1% of volume changes a by 0.33%, b by 0.33% and c by 0.34%.", "The integral of the spin density's size, which is 1.64 μB per atom, changes by −6.26% when squeezed and by +6.14% when stretched, so d ln m/d ln V is 3.10. The net moment changes by −0.100 and +0.103 μB per formula unit."]}, "run_times": {"this_property": ["r²SCAN relaxation in a fixed cell, 8 runs (12 atoms, 540 k-points, spin-polarised): from 30 s (2 steps) to 89 s (3 steps) on 16 vCPUs (Intel Xeon), summing to 7.3 min."]}}